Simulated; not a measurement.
{"formula": "IrSi64", "space_group": "P-43m", "property": "Bader charges", "method": {"name": "r²SCAN, with Bader's analysis of the density", "program": "our DFT code", "known_error": "In our tests on over 100 crystals, our DFT code's and VASP's mean charges of an element differed by 0.01 e in the median, and by about 0.3 e at most, in perchlorates, where our DFT code's match a calculation with all the electrons."}, "notes": ["Sites are numbered by element in the order of the structure's list, and are given only where an element's atoms differ by 0.05 e or more.", "A Bader charge is not an oxidation state: in a salt it's usually smaller, and in an alloy it also counts how the atoms share the space.", "Our own script averages the atoms' charges, and gives any maximum of the density on a bond between two like atoms of a non-metal or metalloid to those atoms.", "Electrons between the atoms, as in an electride, count as an atom's unless the density has a maximum there.", "The values leave out spin–orbit coupling."], "caution": "The crystal's structure or ground state is in some doubt; see the notes after the results.", "structure": {"cell": {"a": 10.896}, "sites": [["Ir", "1a", 0, 0, 0], ["Si", "4e", 0.1304, 0.1304, 0.1304], ["Si", "4e", 0.2533, 0.2533, 0.2533], ["Si", "4e", 0.6249, 0.6249, 0.6249], ["Si", "4e", 0.7497, 0.7497, 0.7497], ["Si", "6f", 0.249, 0, 0], ["Si", "6g", 0.2502, 0.5, 0.5], ["Si", "12h", 0.2494, 0.5, 0], ["Si", "12i", 0.1251, 0.1251, 0.6261], ["Si", "12i", 0.3758, 0.3758, 0.1245]], "relaxed_in": "r²SCAN", "starting_structure": "a calculated one from the Open Quantum Materials Database"}, "values": {"mean_charges_e": {"Ir": -0.98, "Si": 0.02}, "charges_of_unlike_sites_e": {"Si1": 0.07, "Si2": 0.09, "Si3": 0.0, "Si4": 0.02, "Si5": -0.01, "Si6": 0.0, "Si7": 0.0, "Si8": 0.02, "Si9": 0.0}, "mean_basin_volumes_Å3": {"Ir": 20.8, "Si": 19.9}}, "ground_state": {"method": "r²SCAN", "program": "our DFT code", "energy_above_hull_meV_per_atom": 59, "magnetic_order": "ferromagnetic", "kind_of_order_is_decided_in_this_method": false}, "notes_on_the_results": {"notes": ["The remaining notes are on the crystal's structure and ground state.", "The magnetic order is undecided, since the lowest states are too close to rank with confidence. DFT often gives a metal weak moments that the real one lacks, so this one's may not be real."]}, "run_times": {"this_property": ["Our DFT code, r²SCAN single point with Bader charges (65 atoms, 256 k-points, spin-polarised): 4.0 min on 16 vCPUs (AMD EPYC)."]}}